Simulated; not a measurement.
{"formula": "FrGdSe2", "space_group": "R-3m", "property": "magnetocrystalline anisotropy and orbital moments", "method": {"name": "r²SCAN with spin–orbit coupling, in the projected form, by second variation, and then self-consistently", "program": "dft", "known_error": "On insulators of Gd and Eu in our tests, the results that passed our checks missed the measured anisotropy by up to 0.4 meV for each such atom. r²SCAN has no unique form for spins that can tilt. On 60 random magnets with small cells, in the DFT code but with older PAW data and coarser k-meshes, the spin–orbit part in its multicollinear form, which we trust less, differed from the projected form's by a median of 21%, and had the other sign for 6."}, "notes": ["These values belong to the calculated collinear order, which may well not be the real one, and another order would have others.", "A half-filled f shell has next to no orbital moment, so its own anisotropy is small. In our tests on gadolinium and on compounds of it and of europium, the results that passed our checks missed the measured anisotropy by up to 0.4 meV for each such atom in insulators, in r²SCAN, and by up to 1.8 in metals, in PBEsol.", "The anisotropy is for 0 K, and includes the dipolar energy. We haven't tested the orbital moments against measurements.", "The remaining notes are on the crystal's structure and ground state.", "Nearly all the compounds of Fr from which the hull is built are copies of like elements' compounds, so a missing competing phase is likelier than usual.", "The gap in r²SCAN+rVV10 is typically 20 to 30% too narrow, by our tests.", "With spin–orbit coupling a gap in r²SCAN+rVV10 is usually too narrow, so it needn't be nearer the real one than the gap without.", "r²SCAN+rVV10 can choose the wrong magnetic order, or give one to a crystal that really has none."], "values": {"anisotropy_constant_MJ_per_m3": 0.14, "anisotropy_energy_meV_per_magnetic_atom": 0.12, "easy_axis": "[0.18 0.35 1]", "hard_axis": "[0.50 1 −0.01]", "direction_is_clear_of_the_known_error": false, "orbital_moments_μB": {"spins along [0.18 0.35 1]": {"Gd": 0.02}, "spins along a": {"Gd": 0.018}}}, "structure": {"cell": {"a": 4.267, "c": 25.436}, "sites": [["Fr", "3a", 0, 0, 0], ["Gd", "3b", 0, 0, 0.5], ["Se", "6c", 0, 0, 0.228]], "relaxed_in": "r²SCAN+rVV10", "starting_structure": "a guess, made by putting other elements into another crystal's structure, with its cell estimated from like compounds, by learned potentials and a fit to DFT's volumes"}, "ground_state": {"method": "r²SCAN+rVV10", "program": "dft", "energy_above_hull_meV_per_atom": 0, "magnetic_order": "antiferromagnetic"}, "notes_on_the_results": {"notes": ["In the calculated order, spins are opposed in 2/3 of the Gd–Gd pairs at 4.27 Å. The real crystal's pattern can be another.", "Spin–orbit coupling is added to the collinear state by second variation, and then self-consistently. In r²SCAN the spin moments within atomic spheres are Gd ±6.99 μB. Without spin–orbit coupling, and on a rough k-mesh, the gap is about 2.2 eV. With the coupling, the narrowest in the self-consistent runs is 2.06 eV.", "The easiest direction comes out as [0.18 0.35 1]. Spins along a cost 0.118 meV per magnetic atom more, and along [0.50 1 −0.01], the hardest, 0.334. The barrier between the first two is K = 0.141 MJ/m³, to within about 0.002 from the k-points and their smearing. K is less than semilocal functionals can miss by for half-filled f shells, so which direction is easier isn't settled. The order has less symmetry than the crystal, and this is for the domain whose spins are reversed by the shortest step along [110] and kept by that along a.", "In meV per magnetic atom, the energy along a less that along [0.18 0.35 1] is made of +0.165 from spin–orbit coupling in second variation, −0.008 from making it self-consistent and −0.038 from the dipolar fields between the atoms (without a sample's shape). Half the change in each element's spin–orbit energy is Fr −0.004, Gd +0.105, Se +0.056. That splits what two elements cause together equally between them, and would add up to the first part if second order were exact.", "Orbital moments are means over a site's atoms, projected on orthogonalised (Löwdin) atomic orbitals, in second variation, and positive where parallel to the atom's spin.", "The dipolar part is summed over the spin density of the run without spin–orbit coupling. It leaves out each atom's field on itself, taking an atom to be all the points that lie nearest to it.", "In its projected form, r²SCAN sees the spin density only along the direction that is being tested, so a tilt of the spins away from that direction has no exchange field.", "The finest k-mesh has 288 points, with a smearing of 0.05 eV. The directions are compared by their free energies at that smearing. The PAW data and the cutoff, of 495 eV, are the defaults of the DFT code."]}, "run_times": {"this_property": ["r²SCAN single point (8 atoms, 36 k-points, spin-polarised): 5 s on 16 vCPUs (Intel Xeon).", "NumPy and SciPy, dipolar sum over the spin density: 2 s on 16 vCPUs (Intel Xeon).", "r²SCAN single point with force-theorem magnetic anisotropy, continued from the converged state, 2 runs (8 atoms, 36 k-points, spin-polarised): 14 s and 41 s (288-point k-mesh for the non-self-consistent bands) on 16 vCPUs (Intel Xeon).", "r²SCAN+SOC single point, 4 runs (8 atoms, 288 k-points, non-collinear): 46 to 47 s each on 16 vCPUs (Intel Xeon), summing to 3.1 min.", "Together these used 66 vCPU-minutes."]}}